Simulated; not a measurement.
{"film": "amorphous Ga–Zn oxide (Ga:Zn = 1:2)", "defect": "one N in place of an O", "series": "N atoms in place of O in amorphous Ga–Zn oxide (Ga:Zn = 1:2), from site to site", "method": "Plane-wave PAW DFT in our DFT code, at the one k-point (¼, ¼, ¼) and at the film's own fixed lattice. r²SCAN found the structures, with the middle of a smooth cutoff at 330 eV in the searches and then at 540 eV. HSE06, DD-PBE0 and HISS are single points at those structures, at 510 eV. DD-PBE0 has 1/ε∞ = 0.302 of exact exchange, by the film's calculated ε∞, and HISS is a double range-separated hybrid. An even number of electrons was relaxed without spin, and then tested for a lower magnetic state in r²SCAN, but not in the hybrids. \"HSE06, relaxed\" is no single point, but has each structure converged again in HSE06. At each charge DFT relaxed starting structures about the site. Where a first round of those gave a form of the wanted sort, with an even number of electrons, a learned potential proposed more. The lowest form of that sort was taken, which needn't be the lowest in the cell. Where hops were searched, it then settled, step by step, into any lower minimum that it reaches with its charge kept, either over less than 0.2 eV or, if that minimum is no hop away, by a way no higher than its lowest hop. The film wasn't annealed about it. At −1 it's the ion N³⁻ at the chosen O's site, or within 2.5 Å of it. At 0 that N has one hole, and at +1 it's bonded to a neighbouring O, wherever the two then lie. A lone N with two holes, or one that is bonded to several O, wasn't searched. A single hole counts as trapped if two atoms have at least 0.45 of its spin in r²SCAN, by Hirshfeld's moments. r²SCAN tends to spread a hole, and to distort the film too little about it. It may find none where a hybrid would, and the hybrids' single points may bind one too weakly. That, or a missed form, would make the correlation energy U too low. A formation energy has the Fermi level at the same method's conduction edge, counts N from ½N₂ and O from ½O₂ at rest, and has Kumagai and Oba's correction for a charge's images. A level (q/q′) is the Fermi level at which those charges' lowest forms tie. Unless they say otherwise, levels are counted from the same method's conduction edge in the perfect cell, with its atoms at rest, so a positive one is in the band. The valence edge is that cell's highest filled level, and a level under it means that the holes would rather be in the band. Two charges' forms may lie at different places, and what is calculated from both then includes the energy of that move. The edges are from a 2×2×2 mesh through Γ. Electrons that spread over more than a quarter of the atoms are the band's, and give no value. Atoms' charges and spins, lengths and harmonic wavenumbers are r²SCAN's, the last with all but the defect's own atoms held. A free energy adds the ideal gases, those atoms' modes and an O₂'s spin states, less the chosen O's three modes for each O of the film that those atoms include or replace, and no other change in the film's vibrations or edges. To see whether the glass itself had relaxed, each of r²SCAN's forms was undone and relaxed, which can miss a gain. A form one hop away wasn't, and may include one. It's the end of a hop that was recorded, and others may end lower. In, Ga and Zn count as bonded to O, F or N within 2.65, 2.35 and 2.5 Å, and to Cl within 0.35 more. Two anions are bonded within 2.1 Å, or 2.3 with Cl. A metal's count of O leaves out an added O₂. Its bond to O is broken or made if it passes that length by 0.15 Å on both sides. Coordinates are in Å from the middle of the defect's anions, or from the O that has most of a lone hole, as are a form's distances to the chosen site and to other forms. The film's change leaves out any atom that is added or taken out, with its bonds.", "film's_making": "The film is modelled by 7 cubic, periodic and stoichiometric cells of 156 atoms, with no surface and no hydrogen of their own. A learned potential cooled each from a melt, at 30 K/ps from 1,900 to 700 K, at no pressure. Most compositions were cooled more slowly, but those like this one then tend to crystallise. 1 more of this film's cells was dropped for beginning to crystallise. r²SCAN relaxed the cells to zero pressure, though a cube keeps a shear stress of about 1 GPa, and aged them: it put a vacancy (neutral, and +2) or a proton at each O, or a hydride beside each metal atom, relaxed, undid that and relaxed again, and kept any form that was over 0.04 eV lower with no O–O or metal–metal bond. A wider search can still find lower ones. A sputtered or ALD film isn't made so, and its structure may differ.", "known_errors": "At 30 sites of ten such defects in three compositions, r²SCAN's search was repeated with up to twice the starts and other random shakes. Of their 55 forms, 51 kept their energy within 0.05 eV. The other four differed by 0.3 to 0.5 eV (20 to 35% of r²SCAN's mean gap), two each way, so a search can miss a lower form. In cells four times as large, relaxed again in r²SCAN at the lower cutoff and with no new search, 55 formation energies moved by 0.13 eV, and 39 levels by 0.12 (root mean squares; both about 9% of that gap). Those of charged added O, of two holes and of two trapped electrons moved by up to 0.5. At the same structures, 16 r²SCAN levels differed in VASP by 0.04 eV, and 47 formation energies by 0.08 (root mean squares; 3 and 6% of that gap). From each method's conduction edge, 27 two-electron levels of added O, and of N, F or Cl in an O's place, lay on average 0.60 eV higher in r²SCAN than in the RPA with G₀W₀'s edge, and 0.42 higher in HSE06 (20 and 14% of G₀W₀'s gap). DD-PBE0's and HISS's differed from the RPA's by 2 and 4% of it (root mean squares).", "lab_check": "No energy or level of this defect in an amorphous film was compared with a measurement, so those and their trends with composition are unchecked. In crystals, the enthalpies of making Zn₃N₂, GaN and InN from their metals' oxides and N₂, with O₂ given off, were compared with measured ones, at 298 K and with r²SCAN's harmonic modes. HSE06's were 8% too low (0.39 eV for each N; a root mean square), which misses our bar of 0.2 eV, DD-PBE0's 8%, r²SCAN's 6% and HISS's 3%. HSE06's changes between metals were off by 22% of the measured changes, within our bar of 50%. In crystalline ZnO, the (0/−1) level's depth under the conduction edge was compared with a measured optical threshold. HSE06's was 45% too shallow (0.95 eV), which misses our bar of 0.3 eV, r²SCAN's 72%, DD-PBE0's 30% and HISS's 27%, though a threshold can overstate a level's depth. There HSE06 puts most of the neutral form's hole on N, as is observed. The level's change between oxides is unchecked. HSE06's gap of amorphous InGaZnO₄ is 21% under measured ones, and DD-PBE0's and HISS's are 8 to 9% over.", "cell": {"atoms": "Ga24 Zn48 O84", "side_Å": 12.56, "film's_density_g/cm³": 5.14}, "site": "cell 1, site 154 (Ga2Zn), an O that was chosen at random, apart from its cell's others", "that_O_in_the_perfect_film": {"its_metals_(and_how_many_O_each_has)": "Ga at 1.86 Å (4 O), Ga at 1.87 Å (4 O), Zn at 2.00 Å (4 O)", "Bader_charge_e": -1.31, "electron's_potential_energy_over_the_mean_at_O_eV": -0.53, "atoms_within_3.5_Å_of_it_xyz": "O 0.00 0.00 0.00; Ga 1.52 0.52 0.93; Ga -1.58 0.42 0.92; Zn 0.33 -1.74 -0.93; O 0.88 -2.70 0.66; O -1.57 2.26 1.02; O -1.51 -0.55 2.49; O 1.80 2.35 0.48; O 1.30 0.23 2.70; Zn -0.76 -2.34 1.74; O -3.01 -0.14 -0.09; O 1.88 -1.23 -2.06; O 3.21 0.17 0.19; O -1.53 -2.46 -1.75"}, "cell's_gap_eV": {"r²SCAN": 1.54, "HSE06": 2.8, "DD-PBE0": 4.03, "HISS": 3.71, "HSE06, relaxed": 2.83}, "calculated_static_permittivity_in_the_correction": 10.6, "charges": [{"charge": "+1", "starting_structures": "33, of which 1 shared their charge with a band, or had no bond to hold it", "it_is": "N bonded to an O", "bonds": ["O–N at 1.544 Å"], "its_anions": [{"atom": "O", "its_metals_(and_how_many_O_each_has)": "Zn at 1.94 Å (4 O), Zn at 1.97 Å (4 O)", "Bader_charge_e": -0.88}, {"atom": "N", "its_metals_(and_how_many_O_each_has)": "Ga at 1.90 Å (3 O), Ga at 1.92 Å (3 O)", "Bader_charge_e": -0.92}], "from_the_chosen_site_Å": 0.99, "film's_change": {"furthest_move": "O by 1.28 Å", "move_over_0.5_Å": "1 O and 4 Zn", "bonds_broken": "4 Zn–O", "bonds_made": "4 Zn–O"}, "atoms_within_3.5_Å_xyz": "O 0.05 -0.76 0.15; N -0.05 0.76 -0.15; Zn 0.07 -1.19 -1.74; Ga 1.41 1.44 0.85; Ga -1.64 1.40 0.71; Zn -1.07 -1.26 1.69; O 1.96 -0.26 -2.17; O -1.69 0.53 2.36; O 1.21 1.19 2.65; O -1.99 -1.48 -2.05; O -3.17 0.85 -0.17; Ga -3.11 -0.99 -0.66; O 3.15 1.16 0.18; O -2.73 -1.96 0.84", "its_own_atoms'_wavenumbers_cm⁻¹": [767, 661, 529, 458, 304, 217], "highest_filled_Kohn–Sham_level,_where_it's_over_the_valence_edge_and_lies_at_the_defect,_from_the_conduction_edge_eV": {"DD-PBE0": -3.86, "HSE06, relaxed": -2.51}, "formation_energy_eV": {"r²SCAN": 5.47, "HSE06": 5.64, "DD-PBE0": 6.2, "HISS": 6.26, "HSE06, relaxed": 5.64}, "of_which_the_images'_correction_in_r²SCAN_eV": 0.1, "to_add_for_a_free_energy_eV": {"against": "1 bar of N₂ and 0.2 bar of O₂", "100 °C": -0.08}}, {"charge": "0", "starting_structures": "7, of which 1 shared their charge with a band, or had no bond to hold it", "its_anions": [{"atom": "N", "its_metals_(and_how_many_O_each_has)": "Ga at 1.91 Å (3 O), Ga at 1.91 Å (3 O), Zn at 1.96 Å (3 O)", "Bader_charge_e": -1.2, "spin": 0.73}], "atoms_with_at_least_0.1_of_the_hole's_spin": [{"atom": "N", "its_metals_(and_how_many_O_each_has)": "Ga at 1.91 Å (3 O), Ga at 1.91 Å (3 O), Zn at 1.96 Å (3 O)", "Bader_charge_e": -1.2, "spin": 0.73, "is_the_defect's_own_atom": true}], "from_the_chosen_site_Å": 0.09, "film's_change": {"furthest_move": "Zn by 0.44 Å", "bonds_broken": "1 Zn–O"}, "atoms_within_3.5_Å_xyz": "N 0.00 0.00 0.00; Ga 1.54 0.60 0.95; Ga -1.61 0.51 0.90; Zn 0.35 -1.66 -0.99; O 0.87 -2.60 0.64; O -1.52 -0.45 2.48; Zn -0.78 -2.26 1.71; O -1.58 2.36 1.03; O 1.34 0.30 2.72; O -3.07 -0.04 -0.08; O 1.80 2.44 0.50; O 1.94 -1.15 -2.09; O 3.24 0.28 0.21; O -1.57 -2.40 -1.79", "formation_energy_eV": {"r²SCAN": 4.37, "HSE06": 4.51, "DD-PBE0": 4.52, "HISS": 4.59, "HSE06, relaxed": 4.5}}, {"charge": "−1", "starting_structures": "25", "it_is": "a nitride ion", "its_anions": [{"atom": "N", "its_metals_(and_how_many_O_each_has)": "Ga at 1.85 Å (3 O), Ga at 1.86 Å (3 O), Zn at 1.89 Å (2 O)", "Bader_charge_e": -1.57}], "from_the_chosen_site_Å": 0.19, "film's_change": {"furthest_move": "Zn by 0.50 Å", "bonds_broken": "2 Zn–O"}, "atoms_within_3.5_Å_xyz": "N 0.00 0.00 0.00; Ga -1.55 0.32 0.96; Ga 1.45 0.47 1.06; Zn 0.56 -1.69 -0.65; O -1.65 2.18 1.18; O 1.81 2.32 0.66; O -1.53 -0.60 2.60; O 2.01 -1.32 -1.95; O -3.10 -0.24 0.08; Zn -0.78 -2.39 1.85; O 0.92 -2.87 0.85; O 1.34 0.17 2.87; O 3.21 0.13 0.38; Zn 1.36 0.20 -2.98; Zn 0.05 3.25 1.05", "its_own_atoms'_wavenumbers_cm⁻¹": [748, 623, 334], "highest_filled_Kohn–Sham_level,_where_it's_over_the_valence_edge_and_lies_at_the_defect,_from_the_conduction_edge_eV": {"r²SCAN": -1.0, "HSE06": -1.98, "DD-PBE0": -3.14, "HISS": -2.76, "HSE06, relaxed": -1.98}, "formation_energy_eV": {"r²SCAN": 3.5, "HSE06": 3.24, "DD-PBE0": 2.77, "HISS": 3.02, "HSE06, relaxed": 3.22}, "of_which_the_images'_correction_in_r²SCAN_eV": 0.13, "to_add_for_a_free_energy_eV": {"against": "1 bar of N₂ and 0.2 bar of O₂", "100 °C": -0.05}}], "between_the_charges'_forms_in_r²SCAN_Å": {"+1 and 0": 0.9, "+1 and −1": 1.1, "0 and −1": 0.2}, "levels_from_the_conduction_edge_eV": {"(+1/−1)": {"r²SCAN": -0.98, "HSE06": -1.2, "DD-PBE0": -1.71, "HISS": -1.62, "HSE06, relaxed": -1.21}, "(+1/0)": {"r²SCAN": -1.1, "HSE06": -1.13, "DD-PBE0": -1.67, "HISS": -1.68, "HSE06, relaxed": -1.15}, "(0/−1)": {"r²SCAN": -0.87, "HSE06": -1.26, "DD-PBE0": -1.75, "HISS": -1.57, "HSE06, relaxed": -1.28}}, "those_levels_over_the_valence_edge_eV": {"(+1/−1)": {"r²SCAN": 0.56, "HSE06": 1.6, "DD-PBE0": 2.31, "HISS": 2.09, "HSE06, relaxed": 1.62}, "(+1/0)": {"r²SCAN": 0.44, "HSE06": 1.66, "DD-PBE0": 2.35, "HISS": 2.03, "HSE06, relaxed": 1.68}, "(0/−1)": {"r²SCAN": 0.67, "HSE06": 1.54, "DD-PBE0": 2.27, "HISS": 2.14, "HSE06, relaxed": 1.55}}, "correlation_energy_U,_the_second_electron's_level_less_the_first's_eV": {"r²SCAN": 0.23, "HSE06": -0.13, "DD-PBE0": -0.08, "HISS": 0.11, "HSE06, relaxed": -0.13}, "stablest_of_these_charges_at_the_conduction_edge,_before_any_hop": {"r²SCAN": "−1", "HSE06": "−1", "DD-PBE0": "−1", "HISS": "−1", "HSE06, relaxed": "−1"}, "those_methods_agree_on_it": true, "formation_energy_of_this_site's_bare_vacancy,_before_any_settling_elsewhere,_by_charge_eV": {"+2": {"r²SCAN": 4.12, "HSE06": 4.46, "DD-PBE0": 5.49, "HISS": 5.39, "HSE06, relaxed": 4.48}, "0": {"r²SCAN": 3.91, "HSE06": 3.74, "DD-PBE0": 3.81, "HISS": 4.05, "HSE06, relaxed": 3.74}}, "energy_of_filling_it_from_½N₂,_with_electrons_at_the_conduction_edge_eV": {"from charge 0 to −1": {"r²SCAN": -0.41, "HSE06": -0.5, "DD-PBE0": -1.03, "HISS": -1.03, "HSE06, relaxed": -0.52}, "from charge +2 to −1": {"r²SCAN": -0.63, "HSE06": -1.21, "DD-PBE0": -2.72, "HISS": -2.37, "HSE06, relaxed": -1.26}}, "repeats": [{"method": "Exact exchange with RPA correlation in our DFT code, on r²SCAN's orbitals, with a screening cutoff of 200 eV and at the same k-point and structures. The program warns of so coarse a mesh, but in one InGaZnO₄ cell a 2×2×2 one moved a level and two barriers of vacancies or H by under 0.01 eV (about 1% of a barrier). The gap and the edge are G₀W₀'s, on r²SCAN, with a 2×2×2 mesh and a screening cutoff of 100 eV, and the images' correction is r²SCAN's.", "cell's_gap_eV": 3.45, "level_(+1/−1)_from_the_conduction_edge_eV": -1.64}], "note_on_the_runs": "A run of rough relaxations has up to four, with the time of all and the steps of the longest.", "run_times": ["rough r²SCAN relaxations of a search, in our DFT code, 32 runs (156 atoms): 87 to 1,768 s each on 4 vCPUs (AMD EPYC, Intel Xeon).", "relaxations with a learned potential, and not DFT, 2 runs (156 atoms): 4 to 5 s each on one shared H100.", "r²SCAN relaxation and single point, in our DFT code, 6 runs (156 atoms): 170 to 446 s each on 8 vCPUs (AMD EPYC, Intel Xeon).", "single points in HSE06, DD-PBE0, HISS, with the search for lower states, in our DFT code, 3 runs (156 atoms): 44 to 113 s each on one H100.", "HSE06 relaxation and single point, in our DFT code, 3 runs (156 atoms): 21 to 38 s each on one H100.", "r²SCAN force constants by finite differences, in our DFT code, 3 runs (156 atoms): 285 to 851 s each on 8 vCPUs (AMD EPYC 9755, Intel Xeon).", "the molecule N₂ in each method, with its modes, in our DFT code (2 atoms): 148 s on 8 vCPUs (AMD EPYC).", "the molecule O₂ in each method, in our DFT code (2 atoms): 43 s on one H200.", "single point with r²SCAN, then GW, in our DFT code (156 atoms): 45 s on one H100.", "single point with r²SCAN, then the RPA, in our DFT code, 2 runs (156 atoms): 77 s each on one H100.", "rough r²SCAN relaxations of a search, in our DFT code (156 atoms): 7 s on one H200.", "r²SCAN relaxation and single point, in our DFT code (156 atoms): 11 s on one H200.", "single points in HSE06, DD-PBE0, HISS, with the search for lower states, in our DFT code (156 atoms): 33 s on one H200.", "HSE06 relaxation and single point, in our DFT code (156 atoms): 18 s on one H200.", "single points in r²SCAN, HSE06, DD-PBE0, HISS, with the search for lower states, in our DFT code (156 atoms): 92 s on one H200.", "single points in HSE06, with the search for lower states, in our DFT code (156 atoms): 30 s on one H200."]}